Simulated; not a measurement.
{"formula": "Ba2Fe3F10", "space_group": "P2_1/c", "property": "effective masses", "method": {"name": "r²SCAN+U without spin–orbit coupling or phonons, as the bare bands' conductivity masses, averaged over each edge's carriers at 300 K", "program": "The DFT code and BoltzTraP2 26.3.1"}, "notes": ["A carrier's mass is the harmonic mean over directions.", "The distance to the next band is the least at one k-point, among the states within 0.1 eV of the edge.", "The moments are held in their order, which a real crystal may have lost at 300 K. Another order, even of nearly the same energy, can halve or double a heavy mass.", "Values are capped at 50 mₑ. A heavier mass is only rough, and the interpolation's noise can make it far too light.", "These masses can depend strongly on the U, and with the same U two codes differed by a quarter in one of our tests. Real carriers in such a crystal may hop as small polarons, which are left out.", "The remaining notes are on the crystal's structure and ground state.", "In our tests on five chlorides and bromides, the gap in r²SCAN with a U was up to 1.5 eV too narrow. We have tested no fluoride, whose gap may be several eV too narrow.", "r²SCAN+U can choose the wrong magnetic order, or give one to a crystal that really has none."], "caution": "Some of these results are doubtful; see the notes after them.", "values": {"electron_mass_mₑ": 8.0, "electron_masses_by_direction_mₑ": {"along b": 6.8, "at 12° from the normal to the ab plane": 8.5, "at 12° from a": 8.9}, "electron_density_of_states_mass_mₑ": 2.8, "effective_density_of_conduction_states_at_300_K_per_cm3": 1.2e+20, "distance_to_the_next_conduction_band_of_its_spin_eV": 0.0, "hole_mass_mₑ": 41, "hole_masses_by_direction_mₑ": {"along b": 14, "across that direction": "over 50"}, "hole_density_of_states_mass_mₑ": 12, "effective_density_of_valence_states_at_300_K_per_cm3": 1.1e+21, "distance_to_the_next_valence_band_of_its_spin_eV": 0.0}, "structure": {"cell": {"a": 7.893, "b": 6.265, "c": 18.545, "beta": 111.46}, "sites": [["Ba", "4e", 0.188, 0.0022, 0.284], ["Ba", "4e", 0.2165, 0.0172, 0.613], ["Fe", "4e", 0.0413, 0.007, 0.9226], ["Fe", "4e", 0.482, 0.0074, 0.822], ["Fe", "4e", 0.4925, 0.7426, 0.9988], ["F", "4e", 0.0068, 0.752, 0.6587], ["F", "4e", 0.0159, 0.7212, 0.507], ["F", "4e", 0.0459, 0.7242, 0.3508], ["F", "4e", 0.2246, 0.072, 0.7629], ["F", "4e", 0.2498, 0.0502, 0.1389], ["F", "4e", 0.3058, 0.0078, 0.482], ["F", "4e", 0.318, 0.0079, 0.9779], ["F", "4e", 0.4456, 0.7439, 0.2405], ["F", "4e", 0.4665, 0.737, 0.8865], ["F", "4e", 0.4876, 0.2227, 0.3898]], "relaxed_in": "r²SCAN+U (U = 2.5 eV on Fe)", "starting_structure": "a calculated one from the Materials Project"}, "ground_state": {"method": "r²SCAN+U", "program": "dft", "energy_above_hull_meV_per_atom": 0, "magnetic_order": "antiferromagnetic"}, "notes_on_the_results": {"notes": ["Holes: 13.5 mₑ along b and over 100000 across that direction, with a harmonic mean of 40.6. Their density-of-states mass, with all bands and valleys, is 12.1 mₑ. Two bands of one spin meet at the edge.", "The magnetic cell is twice as large as the crystal's primitive cell. That folds the bands, so the next band can be the same one, brought from another wavevector."], "on_the_method": {"known_error": "We have no test on magnets or on bands as narrow as its electrons' and holes', whose masses depend strongly on the functional and the U, and whose real carriers often hop as small polarons."}}, "run_times": {"this_property": ["r²SCAN+U single point with band energies, 8 runs (120 atoms, 24 k-points, spin-polarised): from 2.9 min (bands at 1 k-point) to 22 min (bands at 160 k-points) on 16 vCPUs, summing to 1.8 h.", "BoltzTraP2, band interpolation and Boltzmann transport (120 atoms, 72 bands, 93 irreducible k-points): 13 s on 4 vCPUs (Intel Xeon).", "Together these used 29 vCPU-hours."]}}